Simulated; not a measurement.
{"formula": "LaZn9In2", "space_group": "R-3m", "property": "orbital make-up of the electronic states", "method": {"name": "r²SCAN, with Löwdin's projections of the states", "program": "our DFT code", "known_error": "In our tests on 61 crystals, our DFT code and VASP agreed within 0.05 eV on a centre and 1 point on a share nine times in ten, but another choice of orbitals often changes a share by 10 to 60% of itself, and typically moves a centre by 0.1 eV, or by 0.3 for an early metal's d and 0.7 for a metal's p."}, "notes": ["Our DFT code projects the states on free atoms' orbitals, made orthogonal by Löwdin's method, and our own script averages over energy, so counts and shares are approximate.", "A shell's centre is the mean energy of the middle 80% of its filled states, over all its element's atoms, and its marks are the means around their 10% and 90% points. Its count includes its share of the bonds, so a formally empty shell has one too.", "In our tests against measurement (in arXiv:1505.05245 and arXiv:2007.11150), r²SCAN put the d states of Zn and Cd 1.6 to 3.2 eV too high.", "Energies are from the Fermi level, and states are counted down to −12 eV, or −17 for La 5d, Zn 3d, In 5s and In 5p. A shell may have gaps between its marks, so its centre is a mean and needn't be a level. Weight in a distant band can pull a mark far out, and the centre too.", "Densities of states are of both spins, and are converged to about 5%, except beside narrow peaks and in dips. Those at the Fermi level are averaged over about 0.1 eV, so beside a steep edge they take in its tail.", "The d shell of La is wide enough to take in part of the neighbours' states, so its weight in the filled states and at the Fermi level can be too high.", "The f shell of La is empty in the free atom, so its count is mixed in from other states, and its weight in the filled states and at the Fermi level depends much on the projection.", "These states are calculated without spin–orbit coupling, which would split In 5p."], "caution": "Some of these results are doubtful; see the notes after them.", "structure": {"cell": {"a": 5.431, "c": 24.939}, "sites": [["La", "3a", 0, 0, 0], ["Zn", "3b", 0, 0, 0.5], ["Zn", "6c", 0, 0, 0.3318], ["Zn", "18h", 0.1655, 0.8345, 0.2484], ["In", "6c", 0, 0, 0.1393]], "relaxed_in": "r²SCAN", "starting_structure": "a calculated one from the Alexandria database"}, "values": {"filled_shells": {"La 5d": {"electrons_per_atom": 3.1, "centre_eV": -2.8, "lower_mark_eV": -7.2, "upper_mark_eV": -0.4}, "La 4f": {"electrons_per_atom": 0.2, "centre_eV": -1.64, "lower_mark_eV": -5.6, "upper_mark_eV": -0.2}, "Zn 3d": {"electrons_per_atom": 10.0, "centre_eV": -7.97, "lower_mark_eV": -8.5, "upper_mark_eV": -7.5}, "In 5s": {"electrons_per_atom": 1.5, "centre_eV": -5.4, "lower_mark_eV": -9.1, "upper_mark_eV": -1.2}, "In 5p": {"electrons_per_atom": 2.8, "centre_eV": -3.66, "lower_mark_eV": -8.2, "upper_mark_eV": -0.9}}, "states_at_the_fermi_level_per_eV_per_atom": 0.31, "mean_states_per_eV_per_atom_in_ranges_from_the_fermi_level": {"−1.5 to 0 eV": 0.29, "−0.3 to 0 eV": 0.29, "0 to 0.3 eV": 0.36, "0 to 1.5 eV": 0.44}, "shares_at_the_fermi_level_percent": {"La 5d": 20, "In 5p": 13, "In 5s": 7, "La 4f": 3, "Zn 3d": 2, "the rest": 54}, "states_at_the_fermi_level_per_eV_per_atom_of_its_element": {"La 5d": 0.75, "La 4f": 0.13, "Zn 3d": 0.008, "In 5s": 0.13, "In 5p": 0.25}}, "ground_state": {"method": "r²SCAN", "program": "our DFT code", "energy_above_hull_meV_per_atom": 120, "magnetic_order": "none"}, "notes_on_the_results": {"notes": ["Within 1.5 eV of the Fermi level the density of states, per eV and atom and averaged over about 0.1 eV, is highest (0.56) at the upper end of that range. Within 1.5 eV of the Fermi level it is lowest (0.23) at −1.15 eV.", "The rest of the states lies in shells that aren't named, such as most elements' outer s, or in no orbital, as between the atoms. At the Fermi level it is so large that the named shells are a poor description. Most metals' empty p shells aren't projected on, so their neighbours' counts and shares take in part of that weight."]}, "run_times": {"this_property": ["Our DFT code, r²SCAN single point with density of states (12 atoms, 8×8×8 k-mesh, 14×14×14 k-mesh for the density of states): 29 s on 16 vCPUs (AMD EPYC)."]}}